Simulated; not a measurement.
{"formula": "LuMo6Se8", "space_group": "R-3", "property": "optical response and colour of a metal", "method": {"name": "r²SCAN", "program": "dft", "known_error": "In our tests on 21 metals, its reflectance near 633 nm missed the measured one by 4 percentage points in the median, but by 19 to 28 in copper, TiN and AuAl₂, and in an earlier test by 38 in VN."}, "notes": ["The spectrum is that of independent particles, without local fields or spin–orbit coupling. The free electrons' damping isn't calculated, but taken as 0.1 eV. The transitions between bands are smeared by 0.1 eV, and their lifetimes, which would smooth peaks and dips, are left out.", "A reflectance is a flat surface's at normal incidence, and the colour is that of its mirror reflection in daylight. They and ε are means over polarisations. The film is free-standing and has that mean ε, and the sunlight is AM1.5G. The sphere is far smaller than the wavelength, and a value for a range is a mean over photon energy. The dip is the lowest clear local minimum from 390 to 750 nm, and its place is only rough.", "The lowest plasmon is taken as the first energy at which ε₁ rises through zero with an ε₂ under 2, or under 5 if that zero is sharp. The strongest peak of energy loss can lie far higher. Over 8 eV ε₁ often grazes zero, so the plasmon can be many eV wide, and another zero could have counted. Its energy hasn't been tested against measurement."], "values": {"unscreened_plasma_energy_of_free_electrons_eV": 1.28, "least_unscreened_plasma_energy_over_polarisations_eV": 0.84, "polarisation_of_plasmon_and_onset": "along c", "lowest_plasmon_eV": 21.43, "interband_onset_eV": null, "reflectance_percent": {"450 nm": 43, "550 nm": 44, "633 nm": 46, "650 nm": 44}, "permittivity_at_633_nm": {"ε1": 24, "ε2": 11}, "dip_in_reflectance": {"wavelength_nm": 400, "reflectance_percent": 41}, "interband_ε2": {"0.5 eV": 8.6, "0.75 eV": 3.9, "1 eV": 2.3, "1.25 eV": 2.2, "1.5 eV": 6.3, "2 eV": 13, "3 eV": 13, "5 eV": 13}, "colour_CIELAB": {"L*": 73, "a*": 2, "b*": 3, "C*": 4}, "sunlight_absorbed_by_an_opaque_piece_percent": 60, "daylight_through_a_10_nm_film_percent": 26, "width_of_hyperbolic_range_eV": 0.0, "absorption_of_a_small_sphere_in_water_um2_per_um3": {"400 to 700 nm": 7.0, "700 to 1350 nm": 1.3}, "mean_interband_ε2_from_800_to_2500_nm": 3.8}, "structure": {"cell": {"a": 9.5, "c": 11.722}, "sites": [["Lu", "3a", 0, 0, 0], ["Mo", "18f", 0.0182, 0.1699, 0.4055], ["Se", "6c", 0, 0, 0.2345], ["Se", "18f", 0.0066, 0.6256, 0.7481]], "relaxed_in": "r²SCAN", "starting_structure": "a calculated one from the Materials Project"}, "ground_state": {"method": "r²SCAN", "program": "dft", "energy_above_hull_meV_per_atom": 33, "magnetic_order": "none"}, "notes_on_the_results": {"notes": ["The free electrons' plasma energy is 1.28 eV (0.8 across c and 1.9 along c). The plasmon is given for light polarised along c, where the crystal conducts best. That polarisation's ε₁ first rises through zero at 0.46 eV, but with an ε₂ of 8.6 that is too damped to count as a plasmon. The lowest zero that is sharp, or has little loss, is the plasmon at 21.43 eV.", "Up to 8 eV, the mean ε₂ of the transitions between bands has local peaks of 17 at 2.2 eV and 19 at 4.0 eV. For light polarised along c, the ε₂ of the transitions between bands is already over 1 at 0.3 eV, the lowest energy that is looked at, so no onset is given. A clear window, in which it stays under 1 just above the plasmon, is looked for only where the plasmon lies under 5 eV.", "At 633 nm, depending on the polarisation, it reflects 47% across c and 43% along c, a contrast of 4 points.", "The absorption of a small sphere of it in water has no strong, clear peak between 0.5 and 5 eV, but rises to 40 μm² per μm³ by 5 eV. The sphere's plasmon needs ε₁ near −3.5 and a small ε₂.", "From 4.22 eV to 4.63 eV, ε₁ is negative for one polarisation and positive for another, and that is the widest of several such stretches. But to count as hyperbolic it has to be larger in size than ε₂ in both, and no such range is 0.05 eV wide. Within that stretch it comes nearest at 4.53 eV, where ε is 1.6 + 16i across c and −1.6 + 16i along c.", "The remaining notes are on the crystal's structure and ground state.", "The ground state's Fermi level lies about 0.2 eV below a gap of about 1.0 eV, with 1 hole between them for every 15 atoms."]}, "run_times": {"this_property": ["r²SCAN single point with independent-particle optics (15 atoms, 250 k-points, 242 bands, k·p interpolation between the k-points): 69 s on 16 vCPUs (AMD EPYC)."]}}